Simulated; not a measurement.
{"formula": "Y2Cr4Al3C3", "space_group": "C2/c", "property": "relaxed structure and formation energy", "method": {"name": "r²SCAN", "program": "dft", "known_error": "On magnetic metals in our tests, it missed measured formation enthalpies by 0.08 eV per atom and volumes by 2% on average. Its competing phases and elements may have used any of our builds. Put on one zero, their energies agreed within 0.13 meV per atom in nine of ten, but about one magnetic run in fifty ended in another state."}, "notes": ["A learned potential took the relaxation's first steps, and DFT finished it. No distortion of lower symmetry was looked for, except any that an order of spins or orbitals brings, so the crystal may be unstable against one.", "The hull is built from a list of measured and predicted phases of these elements, in the same method. Most of those were relaxed by a learned potential and then loosely by DFT, which in a few left the potential's cell as it was.", "In our tests the cohesive energies of 22 transition metals missed by 0.4 eV per atom on average, and a compound carries its elements' errors in proportion.", "The states at the Fermi level are averaged over about 0.1 eV.", "A label such as Cr1 counts that element's sites, in the structure's order.", "r²SCAN puts the magnetic metals Cr, Fe and Co too low in energy beside many of their compounds, so one that has been made can seem unstable, most of all where that element is among its competing phases. In our tests, the formation energies of CoSb, Co₂P, Zr₂Co, HfCo₂, FeGe, FeSi and Cr₃Si lay about 0.1 to 0.2 eV per atom above measured ones, but those of Pt's alloys with Cr or Fe (CrPt₃, FePt, FePt₃ and Fe₃Pt) lay about as far below.", "r²SCAN can give a metal moments that are too large, or that the real one lacks, and can choose the wrong order."], "values": {"formation_energy_eV_per_atom": -0.35, "energy_above_hull_meV_per_atom": 0, "cohesive_energy_eV_per_atom": 5.0, "band_gap_eV": 0.0, "states_at_fermi_level_per_eV_per_atom": 0.4, "unenhanced_sommerfeld_coefficient_mJ_per_K2_per_mol_of_atoms": 0.94, "density_g_per_cm3": 5.04, "volume_Å3_per_atom": 13.81, "magnetic_order": "antiferromagnetic", "kind_of_order_is_decided_in_this_method": true, "net_moment_μB_per_formula_unit": 0.0, "dimensions_of_bonding": 3, "is_polar": false, "nearest_neighbours_Å": {"Cr–C": 1.99, "Y–C": 2.4, "Al–Al": 2.68}, "neighbours": {"Y": "3 C (1 at 2.40 and 2 at 2.44 Å), 8 Cr at 3.06 to 3.22 Å, 6 Al at 3.16 to 3.27 Å and 2 Y at 3.52 and 3.53 Å", "Cr1 and Cr2": "3 C at 1.99 to 2.01 Å, 5 Cr at 2.67 to 3.16 Å, 3 Al at 2.79 to 2.85 Å and 4 Y at 3.06 to 3.22 Å", "Al1 and Al2": "4 Al at 2.68 to 2.69 Å, 4 Cr at 2.79 to 2.85 Å and 4 Y at 3.16 to 3.27 Å", "C1 and C2": "4 Cr at 1.99 to 2.01 Å and 2 Y at 2.40 to 2.44 Å [CCr₄Y₂ octahedron, angles 83 to 104°]"}, "lowest_mixture_of_other_formulas": [{"formula": "Y2Al2C3", "space_group": "R-3m", "share_of_atoms": 0.583, "formation_energy_eV_per_atom": -0.486, "structure_is_from": "our own calculations"}, {"formula": "Cr4Al", "space_group": "I4/m", "share_of_atoms": 0.417, "formation_energy_eV_per_atom": -0.113, "structure_is_from": "Alexandria"}], "energy_above_that_mixture_meV_per_atom": -20}, "structure": {"cell": {"a": 9.305, "b": 5.379, "c": 13.598, "beta": 103.14}, "sites": [["Y", "8f", 0.0402, 0.079, 0.883], ["Cr", "8f", 0.1075, 0.4046, 0.0725], ["Cr", "8f", 0.232, 0.4226, 0.4276], ["Al", "4e", 0, 0.4228, 0.25], ["Al", "8f", 0.2483, 0.1652, 0.2503], ["C", "4c", 0.25, 0.25, 0], ["C", "8f", 0.09, 0.2705, 0.4999]], "relaxed_in": "r²SCAN", "before_relaxation": {"source": "a calculated one from the Open Quantum Materials Database", "space_group": "C2/c", "cell": {"a": 9.27, "b": 5.368, "c": 13.548, "beta": 103.13}, "sites": [["Y", "8f", 0.0392, 0.0793, 0.8812], ["Cr", "8f", 0.1066, 0.4034, 0.0703], ["Cr", "8f", 0.2334, 0.423, 0.4297], ["Al", "4e", 0, 0.4202, 0.25], ["Al", "8f", 0.249, 0.1643, 0.2501], ["C", "4c", 0.25, 0.25, 0], ["C", "8f", 0.0902, 0.271, 0.5]]}}, "notes_on_the_results": {"notes": ["Through its 3 C, Y shares edges with 1 Y and 2 Cr, and corners with 1 Y (Y–C–Y 180°) and 8 Cr. Through its 3 C, each Cr shares edges with 1 Y and 2 Cr, and corners with 4 Y and 5 Cr (Cr–C–Cr 97 to 180°). That count leaves out Al.", "The formation energy is relative to hcp Y (ferromagnetic in r²SCAN, unlike the real metal; the moments lower that metal by about 40 meV per Y atom), antiferromagnetic bcc Cr, fcc Al and graphite.", "Another structure of this formula, one from our own calculations in space group C2/m, is level with the crystal, and has nearly the same volume."]}, "run_times": {"relaxation_and_ground_state": ["The learned potential PET-OMat, first guess at the structure, which DFT may not use (24 atoms): 7 s on 4 vCPUs (Intel Xeon).", "r²SCAN single point, 60 runs: from 8 s (24 atoms, 96 k-points, light settings) to 2.5 min (24 atoms, 96 k-points, spin-polarised, light settings) on 16 vCPUs (AMD EPYC), summing to 43 min.", "r²SCAN relaxation, 5 runs (spin-polarised): from 46 s (24 atoms, 144 k-points, 6 steps) to 77 s (24 atoms, 120 k-points, 8 steps) on 16 vCPUs (AMD EPYC), summing to 5.2 min.", "r²SCAN single point, 4 runs (24 atoms, 96 k-points, spin-polarised, light settings): 71 s to 9.1 min each on 16 vCPUs (AMD EPYC), summing to 15 min.", "r²SCAN single point with band energies (24 atoms, 300 k-points, bands at 215 k-points, spin-polarised): 3.0 min on 16 vCPUs (AMD EPYC).", "Together these used 18 vCPU-hours."]}}